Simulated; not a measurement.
{"formula": "LaF3", "space_group": "P-3c1", "property": "large polarons", "method": {"name": "r²SCAN, by Fröhlich's model and Feynman's solution of it, from the band masses, the Born charges and the vibrations at Γ", "program": "dft", "known_error": "In our tests on six simple semiconductors and halides, the electrons' coupling lay within 20% of the value that follows from measurements in five (listed by Devreese, arXiv:cond-mat/0004497) and was half of it in CuCl (whose measured phonon we took from memory), and holes, edges of d or f bands and compounds of Pb, Bi or Po weren't tested."}, "notes": ["Masses are in electron masses, at the polar phonons' energy from each band edge, and α is the Fröhlich coupling. The model leaves out short-range forces, which can trap a carrier whatever its α.", "The remaining notes are on the crystal's structure and ground state.", "The gap of a halide in r²SCAN is typically 25 to 35% too narrow, by our tests."], "caution": "Some of these results are doubtful; see the notes after them.", "structure": {"cell": {"a": 7.184, "c": 7.35}, "sites": [["La", "6f", 0.3419, 0, 0.25], ["F", "2a", 0, 0, 0.25], ["F", "4d", "1/3", "2/3", 0.1828], ["F", "12g", 0.0562, 0.3678, 0.9187]], "relaxed_in": "r²SCAN", "starting_structure": "a measured one from the Crystallography Open Database"}, "values": {"electron_frohlich_coupling": 24.7, "electron_polaron_binding_meV": null, "electron_polaron_mass_m_e": null, "hole_frohlich_coupling": 7.83, "hole_polaron_binding_meV": null, "hole_polaron_mass_m_e": null, "mean_longitudinal_polar_phonon_meV": 49}, "ground_state": {"method": "r²SCAN", "program": "dft", "energy_above_hull_meV_per_atom": 0, "magnetic_order": "none"}, "notes_on_the_results": {"notes": ["ε∞ is 2.76 and ε₀ is 14.9, and 1/ε∞ − 1/ε₀, as a mean over directions, is 0.295. The longitudinal polar modes that screen most lie between 36 and 56 meV.", "Electrons, at Γ: the conductivity mass is 20, and α uses ⟨√m⟩² = 25, over 4 bands. Summed over the polar modes, α is 24.75, and with a mean phonon of 49 meV the length √(ħ/2mω) is 1.8 Å. The polaron is bound by 3350 meV, and its mass is 180000. The bands' mixing, which is left out, would make the polaron heavier. By direction and band, the masses run from about 12 to 87 or more, so one mass stands for them only roughly. The polaron's binding and mass count as no value, since so strongly coupled a carrier may well trap itself and hop, which a large polaron's model doesn't describe.", "Holes, at Γ: the conductivity mass is 2.0, and α uses ⟨√m⟩² = 2.5. Summed over the polar modes, α is 7.83, and with a mean phonon of 49 meV the length √(ħ/2mω) is 5.6 Å. The polaron is bound by 464 meV, and its mass is 380. With the band's anisotropy, the coupling is taken to add to the polaron's mass as α = 11.08 would in a round band. By direction and band, the masses run from about 0.67 to 5.3 or more, so one mass stands for them only roughly. The polaron's binding and mass count as no value, since so strongly coupled a carrier may well trap itself and hop, which a large polaron's model doesn't describe.", "The lowest vibration at Γ, at 20 cm⁻¹, is too near zero to tell whether the crystal would distort."]}, "run_times": {"this_property": ["r²SCAN DFPT Γ-point phonons, permittivity and Born charges with their ground state (24 atoms, 36 k-points, 36-point k-mesh for the density and further k-points of its own for the field's response): 50 s on 16 vCPUs (AMD EPYC).", "r²SCAN single point with band energies (24 atoms, 36 k-points, bands at 56 k-points): 8 s on 16 vCPUs (AMD EPYC).", "r²SCAN single point with band energies, 3 runs (24 atoms, 36 k-points): from 10 s (bands at 4 k-points) to 13 s (bands at 15 k-points) on 4 vCPUs (AMD EPYC), summing to 35 s.", "Together these used 18 vCPU-minutes."]}}